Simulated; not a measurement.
{"material": "A free film of hexagonal (P-3m1) La2O3 with (10-11) faces, 6 layers of cations thick, in a 2×1 cell, at its crystal's own lattice, with 5 × (H2O taken up) on each face of the cell", "series": ["A free film of hexagonal (P-3m1) La2O3 with (10-11) faces, 6 layers of cations thick, in a 2×1 cell, at its crystal's own lattice, with n × (H2O taken up) on each face of the cell. What changes is the number n.", "A free film of hexagonal (P-3m1) La2O3 with (10-11) faces, 6 layers of cations thick, in a 2×1 cell, at its crystal's own lattice, with both faces ended alike. What changes is the ending."], "method": "Plane-wave PAW DFT in VASP 6.6.1, with static nuclei and a 600 eV cutoff, on a neutral periodic film of La24O46H20 with 14 Å of vacuum and a dipole correction. It was cut from the crystal's r²SCAN+rVV10 structure (indexed on a cell of 3.927, 3.927 and 6.079 Å at 90.0°, 90.0° and 120.0°), with a face of 7.855 × 7.237 Å at 74.3°. Energies are on a 1×2 k-mesh that is shifted off Γ. Levels are on a 2×2 one with Γ, which can miss a band's edge, and so are HSE06's energies, as differences from r²SCAN+rVV10's. One-shot HSE06 is HSE06's energy and levels on r²SCAN+rVV10's orbitals, without self-consistency. There is no vibrational energy, substrate or electrode. The learned potential PET-MAD, with an electrostatic term of ours, relaxed 2053 arrangements of a face on 2 cuts of the crystal, with the inside held, and then 80 whole films. With its steps, r²SCAN+rVV10 relaxed 4 structures, and this is the lowest that keeps the phase. The others ended +0.02, +0.04 and +0.20 eV from it. No larger cell was searched, and no other phase unless the film fell into it. Its cations were cut only as they can be in the face's smallest cell. Every atom was free, with no symmetry. The other functionals' values are single points on that structure and on its crystal's. By our own marks, a film keeps its phase if at most a twentieth of its middle layers' bonds break, as few are new, and as vectors they lie within 0.35 Å of the crystal's on average. A bond that moves by over 1.2 Å counts as broken.", "known_errors": ["r²SCAN+rVV10's adsorption energies of water, with no vibrations, against 10 heats measured on oxides' powders: 39% off on average (our mark is 25%), and 10 are too large in size; the changes between them are 59% off (mark 50%), and 26 of 33 go the right way. This missed our marks.", "r²SCAN+rVV10's adsorption energies of water and ammonia, with no vibrations, against 6 from thermal desorption off single faces of TiO2 and MgO: 24% off on average (our mark is 25%), and 5 are too large in size; the changes between them are 40% off (mark 50%), and 6 of 6 go the right way. This met our marks.", "r²SCAN+rVV10's surface energies with water, against 7 measured on powders: 62% off on average (our mark is 25%), and 0 are too large in size; the changes between them are 92% off (mark 50%), and 13 of 17 go the right way. This missed our marks.", "The crystals' ionisation energies in HSE06, one-shot or self-consistent, against 9 from photoemission on oxides and GaN: 7% off on average (our mark is 10%), and 3 are too large in size; the changes between them are 71% off (mark 50%), and 24 of 27 go the right way. This missed our marks.", "A search with twice the effort, from another seed, found a lower form, by over 0.02 J/m², in 3 of 34 films with an ending or moved ions that keep their phase. The largest gain was 0.09 J/m², or 8% of their mean surface energy.", "The records give the forms so found, but a film with no such start may have missed as much.", "With hydrogen on the faces, the levels depend on which of several nearly tied arrangements is lowest. In 33 of our first 94 watered films with several forms, those within 0.1 eV of each other differed by over 0.5 eV in the vacuum's step, and by up to 1.9 eV, or 30% of an ionisation energy.", "In PBEsol, Quantum ESPRESSO's energies for each area differ from VASP's by 1.1% on average, in 82 of our bare films.", "On average over the 28 of our bare La2O3 films that had both, one-shot HSE06 differs from self-consistent HSE06 by 0.1% in the energy for each area, +0.13 eV (+2.4%) in the ionisation energy and +0.15 eV (+3.5%) in the gap."], "thickness_at_the_crystal's_density_nm": 1.78, "r²SCAN+rVV10_phase": "Of the 96 bonds that its middle has as cut, it has broken 0, and it has made 0 new. As vectors they lie 0.07 Å from the crystal's. The coordination there is 5.8. So it keeps its phase.", "energies": {"about": "The film's energy over that of its crystal and the gases, for the area of its two faces, so it's their mean. The cell takes up 10 H2O, as free molecules at 0 K.", "surface_energy_J_per_m2": {"r²SCAN+rVV10": -0.902, "r²SCAN": -0.925, "PBEsol": -0.848, "LDA": -1.162, "one-shot HSE06": -0.83}, "the_compound's_usual_phase": "hexagonal (P-3m1)", "the_film's_energy_over_that_phase's_crystal_and_the_gases_meV_per_cation": {"r²SCAN+rVV10": -256.7, "r²SCAN": -263.3, "PBEsol": -241.2, "LDA": -330.5, "one-shot HSE06": -236.3}, "coverage": "9.14 × (H2O taken up) per nm²", "energy_of_the_change_from_the_bare_film_eV": {"for": "each (H2O taken up)", "r²SCAN+rVV10": -1.637, "r²SCAN": -1.518, "PBEsol": -1.394, "LDA": -1.692, "one-shot HSE06": -1.387, "methods_agree_on_the_sign": "yes"}}, "r²SCAN+rVV10_stress": {"about": "The film's stress beyond its crystal's, as the mean of its two faces. It's positive where a face would shrink, and x is along the cell's first axis.", "surface_stress_N_per_m": {"xx": 1.42, "yy": 0.62, "xy": -0.33}}, "levels_eV": {"the_top's_vacuum_over_the_bottom's": {"r²SCAN+rVV10": -0.01, "r²SCAN": -0.01, "PBEsol": -0.01, "LDA": -0.01}, "about_the_edges": "Against the vacuum beside each face. The film's own edges are its last filled and first empty levels, wherever in the film they lie. The crystal's edges are those of the bulk, placed by the mean potential at the middle layers' cations, so they leave out surface states and confinement.", "the_film's_own_edges": {"r²SCAN+rVV10": {"top": {"ionisation_energy": 5.72, "electron_affinity": 1.43}, "bottom": {"ionisation_energy": 5.73, "electron_affinity": 1.44}, "gap": 4.29}, "one-shot HSE06": {"top": {"ionisation_energy": 6.44, "electron_affinity": 0.92}, "bottom": {"ionisation_energy": 6.45, "electron_affinity": 0.93}, "gap": 5.52}}, "the_crystal's_edges": {"r²SCAN+rVV10": {"top": {"ionisation_energy": 5.75, "electron_affinity": 1.5}, "bottom": {"ionisation_energy": 5.76, "electron_affinity": 1.51}, "gap": 4.25}, "one-shot HSE06": {"top": {"ionisation_energy": 6.47, "electron_affinity": 1.01}, "bottom": {"ionisation_energy": 6.48, "electron_affinity": 1.02}, "gap": 5.46}}, "change_in_the_crystal's_ionisation_energy_from_the_bare_film_as_the_faces'_mean": {"r²SCAN+rVV10": 3.41, "one-shot HSE06": 3.41, "methods_agree_on_the_sign": "yes"}}, "r²SCAN+rVV10_structure": {"about": "Coordinations are Hoppe's effective ones, with their weighted bond lengths. An anion's charge is Bader's, with its hydrogens'. A face's anions are those down to 1.2 Å under its outer layer of cations. As cut, each layer has cations at more than one height, and the spacings are between the layers' mean heights, not between single planes.", "space_group_within_0.05_A": "P-1", "its_cut_leaves_two_like_faces": true, "the_crystal": {"coordination": 6.0, "bond_A": 2.45, "bader_charge_e": 2.08, "anions": ["4 O on 4 cations at 2.38 Å, -1.36 e", "2 O on 6 cations at 2.71 Å, -1.43 e"]}, "layers_of_cations_from_the_top": {"coordination": [6.7, 6.2, 5.8, 5.8, 6.2, 6.7], "bond_A": [2.503, 2.446, 2.442, 2.442, 2.446, 2.503], "bader_charge_e": [2.18, 2.1, 2.08, 2.08, 2.1, 2.18]}, "spacings_between_them_A": [3.132, 2.932, 3.002, 2.932, 3.133], "their_changes_from_the_crystal's_percent": [5.5, -1.2, 1.1, -1.2, 5.5], "each_face's_anions_and_any_foreign_ones_inside": {"top": ["2 O on 4 cations at 2.44 Å, -1.36 e", "1 OH on 1 cation at 2.55 Å, -0.73 e", "3 OH on 2 cations at 2.53 Å, -0.76 e", "3 OH on 3 cations at 2.51 Å, -0.75 e", "1 OH on 4 cations at 2.67 Å, -0.78 e", "1 OH2 on 1 cation at 2.86 Å, -0.05 e"], "bottom": ["2 O on 4 cations at 2.44 Å, -1.36 e", "1 OH on 1 cation at 2.55 Å, -0.73 e", "3 OH on 2 cations at 2.53 Å, -0.76 e", "3 OH on 3 cations at 2.51 Å, -0.75 e", "1 OH on 4 cations at 2.67 Å, -0.77 e", "1 OH2 on 1 cation at 2.86 Å, -0.05 e"]}, "cell_A": [[7.855, 0.0, 0.0], [1.964, 6.965, 0.0], [0.0, 0.0, 36.3]], "fractional_positions": {"H": "0.7601 0.9181 0.8070; 0.2953 0.8310 0.7982; 0.1932 0.3200 0.7838; 0.8468 0.4351 0.7779; 0.4026 0.5521 0.7712; 0.5949 0.4003 0.7677; 0.6190 0.6069 0.7299; 0.1065 0.5996 0.7282; 0.4183 0.4064 0.7212; 0.8698 0.3982 0.7196; 0.3924 0.5497 0.2804; 0.8437 0.5414 0.2788; 0.1557 0.3482 0.2719; 0.6432 0.3407 0.2701; 0.6672 0.5475 0.2324; 0.8595 0.3957 0.2288; 0.4152 0.5126 0.2221; 0.0690 0.6277 0.2162; 0.9668 0.1169 0.2018; 0.5021 0.0295 0.1930", "O": "0.7568 0.9394 0.7808; 0.1972 0.1923 0.7759; 0.3042 0.8021 0.7722; 0.4629 0.4126 0.7675; 0.7978 0.3679 0.7597; 0.0702 0.7106 0.7124; 0.5746 0.7087 0.7121; 0.7438 0.0281 0.7042; 0.2443 0.0170 0.7019; 0.4018 0.3748 0.6952; 0.9086 0.3830 0.6931; 0.0963 0.6162 0.6263; 0.5954 0.6172 0.6261; 0.7610 0.9570 0.6239; 0.2614 0.9541 0.6233; 0.4351 0.2604 0.6194; 0.9350 0.2581 0.6189; 0.4490 0.2064 0.5423; 0.9491 0.2062 0.5421; 0.1229 0.5102 0.5404; 0.6233 0.5097 0.5403; 0.7856 0.8600 0.5403; 0.2861 0.8598 0.5400; 0.9776 0.0889 0.4600; 0.6402 0.4388 0.4598; 0.4782 0.0887 0.4597; 0.1406 0.4384 0.4597; 0.3145 0.7422 0.4579; 0.8146 0.7420 0.4578; 0.3271 0.6900 0.3812; 0.8271 0.6877 0.3806; 0.0011 0.9938 0.3767; 0.5013 0.9910 0.3762; 0.6667 0.3307 0.3739; 0.1656 0.3318 0.3737; 0.3537 0.5648 0.3069; 0.8604 0.5730 0.3048; 0.0179 0.9308 0.2981; 0.5184 0.9197 0.2958; 0.6876 0.2389 0.2880; 0.1920 0.2372 0.2876; 0.4642 0.5800 0.2404; 0.7991 0.5352 0.2325; 0.9579 0.1457 0.2278; 0.0649 0.7554 0.2241; 0.5055 0.0083 0.2192", "La": "0.9966 0.0324 0.7464; 0.4764 0.0299 0.7456; 0.8181 0.7309 0.6713; 0.3189 0.7242 0.6704; 0.6855 0.2614 0.6573; 0.1834 0.2609 0.6567; 0.5104 0.9599 0.5874; 0.0099 0.9591 0.5872; 0.8736 0.5067 0.5762; 0.3742 0.5069 0.5761; 0.2003 0.2010 0.5066; 0.7005 0.2008 0.5066; 0.5630 0.7476 0.4935; 0.0632 0.7474 0.4934; 0.8895 0.4413 0.4240; 0.3900 0.4415 0.4239; 0.2523 0.9892 0.4128; 0.7519 0.9883 0.4126; 0.0789 0.6870 0.3434; 0.5768 0.6865 0.3428; 0.9433 0.2237 0.3296; 0.4441 0.2170 0.3287; 0.7858 0.9178 0.2544; 0.2656 0.9154 0.2536"}}, "run_times": ["a crystal's r²SCAN+rVV10 relaxation in VASP, with steps from PET-MAD (5 atoms): 461 s on 8 vCPUs (AMD EPYC).", "a search of the faces with the learned potential PET-MAD, 8 runs (30 to 90 atoms): 59 to 1,307 s each on 16 vCPUs (AMD EPYC, Intel Xeon).", "a film's r²SCAN+rVV10 relaxation in VASP, with steps from PET-MAD (30 atoms): 2,874 s on 16 vCPUs (AMD EPYC).", "a film's r²SCAN+rVV10 relaxation in VASP, with steps from PET-MAD, 9 runs (90 atoms): 1,270 to 6,193 s each on 32 vCPUs (AMD EPYC).", "relaxations with the learned potential PET-MAD, 3 runs (30 to 90 atoms): 32 to 72 s each on 8 vCPUs (AMD EPYC, Intel Xeon).", "a film's single points in VASP, in r²SCAN+rVV10, r²SCAN, PBEsol and the LDA, with Bader's charges by critic2 (90 atoms): 2,928 s on 32 vCPUs (AMD EPYC).", "a film's one-shot HSE06 single point in VASP, after one in r²SCAN+rVV10 (90 atoms): 2,636 s on 32 vCPUs (Intel Xeon).", "a crystal's single points in VASP, in r²SCAN+rVV10, r²SCAN, PBEsol and the LDA, with Bader's charges by critic2, 3 runs (5 to 10 atoms): 186 to 269 s each on 8 vCPUs (AMD EPYC, Intel Xeon).", "a crystal's one-shot HSE06 single point in VASP, after one in r²SCAN+rVV10, 3 runs (5 to 10 atoms): 155 to 220 s each on 8 vCPUs (AMD EPYC, Intel Xeon).", "a film's single points in VASP, in r²SCAN+rVV10, r²SCAN, PBEsol and the LDA, with Bader's charges by critic2 (30 atoms): 945 s on 16 vCPUs (Intel Xeon).", "a film's one-shot HSE06 single point in VASP, after one in r²SCAN+rVV10 (30 atoms): 636 s on 16 vCPUs (Intel Xeon).", "a film's HSE06 single point in VASP, after one in r²SCAN+rVV10 (30 atoms): 6,887 s on 32 vCPUs (AMD EPYC).", "a crystal's HSE06 single point in VASP, after one in r²SCAN+rVV10 (5 atoms): 1,092 s on 16 vCPUs (Intel Xeon).", "a molecule's r²SCAN+rVV10 relaxation in VASP, and its single points in the other functionals (3 atoms): 457 s on 16 vCPUs (AMD EPYC)."]}